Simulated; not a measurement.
{"material": "amorphous SiO₂/largely crystalline HfO₂ with an oxide layer of Tl, at 3.6×10¹⁴ cations/cm²", "family": "thinner and thicker dipole layers between amorphous silica and largely crystalline hafnia", "design": {"dopant": "Tl", "codopant": null, "share": 50, "cations": 4}, "added_cations_1e14_per_cm2": {"Tl": 3.63}, "method": "Learned potentials made this structure. NEP89 quenched the two films, and PET-MAD relaxed them, and then, with every mass set to 25 u, melted the middle of the stack at 5000 K, held it at 3200 K for 4.5 ps, cooled it to 1400 K in 9 ps and then to 100 K, and relaxed it. r²SCAN at 500 eV (PAW, Γ point, dipole correction) then relaxed it for up to 12 steps, towards 0.12 eV/Å. Atoms tagged 0 stayed where the potentials put them, and those tagged 2 moved as one body. The undoped stacks' and crystalline oxides' values were calculated beforehand in the DFT code, with the same PAW files. A threshold shift is the vacuum step of a blank, which is the same stack with a layer of HfO₂, less this stack's. The blank's layer has as many cations as this one. What HSE06 adds to the blank is taken from a blank with eight. No cell was tested for whether bonds still join the silica to the hafnia.", "check_against_measurements": "At this dose the method failed its check. With La, Al and Y, mean shifts from the blank were 0.165 V off, where predicting no shift gives 0.166, though the three came out in the measured order. From the stack with no layer, which wasn't the check's zero, they were 0.05 V off. The measured values were interpolated or scaled from other doses, and the other elements and quantities are unchecked at this one. No measured shift was compared for Tl.", "limits": "There is no silicon channel, gate metal or fixed charge, and the layer was put at the interface by hand. The potentials have no explicit long-range electrostatics. PET-MAD's energies favour large dipoles more than r²SCAN's do, so it probably exaggerates differences between layers. The slab's free faces can set its gap. The melt's height is fixed by an assumed volume for each oxide, which the added thickness mostly repeats.", "note": "This is one small glass. Its step scatters from glass to glass by 0.6 to 1.2 V, depending on the layer, so only the mean of many is a prediction. A state's shares are as the DFT code divides it among the atoms, and another division would give other shares.", "zero_of_the_shifts": "The blank only adds HfO₂ to HfO₂, which should shift nothing, yet its vacuum step lies 0.21 ± 0.05 V from that of the stack with no layer, for an unknown cause. So the zero of these shifts is unsure by about that much, and those from the blank were mostly more negative than the measured ones.", "threshold_shift_of_all_cells_V": {"mean": -0.675, "standard_error": 0.078, "cells": 127, "mean_from_the_stack_with_no_layer": -0.463}, "r2SCAN": {"vacuum_step_hafnia_less_silica_eV": -1.058, "slab_gap_eV": 3.471, "highest_filled_state_shares": {"O": 0.52, "Si": 0.01, "Hf": 0.03, "Tl": 0.44}, "lowest_empty_state_shares": {"O": 0.39, "Si": 0.01, "Hf": 0.53, "Tl": 0.07}, "threshold_shift_V": -0.827, "largest_force_left_eV_per_angstrom": 1.472, "dopants": {"Tl": {"effective_coordination_number": 4.88, "oxygen_bond_angstrom": 2.688, "share_of_its_oxygens_on_Si": 0.5, "share_of_its_oxygens_on_Hf": 0.75}}, "Si_O_Si_bridges": 43, "oxygens_on_one_Si": 10, "O_O_bonds": 0}, "structure_from_the_learned_potentials": {"cell_angstrom": [10.5, 10.5, 29.0], "elements": "O O Si O Si Si Si O O O O Si O O O O O O O Si O Si O Si O Si Si O O Si O Si O O O O O Si O O Si O Si Si O O Si O O O O Si Si O O O Si O Si O O O O O O O O Si O Si Si O Hf O O Hf O Hf O O Hf O Hf O O O O O Hf Hf O O Hf O O O O Hf O O Hf O O O O O O O Hf Hf O O O O Hf O Hf O Hf Hf O O Hf Hf Hf O O Hf O O Hf O Hf O O O O Hf O Hf O O O O Tl O Tl Tl O Tl", "tags": "011100011011011010010101011011011011110001000101111110110001100010011101221111111222212112211211212112111122122121222221122211212222211122112121111111", "positions_angstrom": [[1.367, 3.552, 9.496], [1.056, 5.029, 11.977], [6.826, 4.988, 9.995], [5.285, 7.523, 13.132], [2.68, 0.043, 7.701], [1.785, 3.06, 8.0], [7.221, 2.867, 6.385], [4.588, 10.119, 13.443], [8.968, 9.779, 11.425], [1.906, 1.447, 7.933], [6.422, 9.337, 11.81], [4.973, 8.957, 12.383], [5.672, 4.278, 9.088], [10.177, 9.161, 14.844], [1.988, 1.522, 13.698], [3.459, 10.0, 9.047], [9.97, 1.131, 13.943], [0.466, 3.497, 7.074], [2.461, 7.602, 9.026], [0.674, 1.38, 12.837], [6.526, 1.433, 5.983], [0.73, 8.195, 13.914], [8.234, 2.994, 7.737], [7.497, 10.172, 10.972], [9.153, 5.465, 7.007], [5.654, 6.047, 12.536], [6.902, 2.628, 11.822], [6.089, 9.77, 7.217], [7.244, 1.231, 11.162], [4.853, 0.239, 14.934], [8.081, 5.749, 9.325], [0.032, 9.42, 11.326], [0.328, 2.596, 11.811], [5.876, 3.805, 6.597], [5.262, 9.489, 15.909], [0.253, 8.188, 12.341], [6.167, 6.096, 11.004], [1.398, 3.64, 11.152], [10.291, 7.312, 8.32], [7.688, 7.738, 7.795], [4.943, 3.433, 7.908], [7.699, 2.852, 13.21], [8.811, 6.591, 8.128], [9.366, 3.856, 6.854], [3.839, 0.305, 6.553], [3.903, 8.612, 11.201], [5.399, 0.698, 6.95], [2.892, 3.227, 11.616], [9.356, 4.949, 13.349], [6.78, 5.39, 13.512], [2.188, 8.713, 14.219], [0.465, 5.109, 13.531], [7.982, 4.323, 13.84], [5.242, 8.067, 9.007], [7.459, 3.808, 10.879], [8.761, 0.662, 16.219], [3.756, 8.474, 9.579], [8.5, 3.417, 5.465], [6.584, 8.789, 8.385], [3.873, 3.333, 14.263], [0.606, 6.585, 14.251], [1.533, 9.385, 7.404], [3.312, 3.668, 7.698], [7.314, 9.8, 9.434], [5.329, 2.776, 12.098], [0.505, 9.265, 9.797], [5.182, 1.82, 8.14], [10.149, 0.244, 15.302], [7.969, 3.98, 15.411], [4.053, 3.585, 12.683], [1.046, 8.33, 8.583], [0.909, 0.124, 11.877], [8.4, 9.53, 22.001], [4.902, 0.466, 23.528], [1.092, 1.541, 19.074], [8.348, 10.331, 18.255], [1.465, 9.334, 19.846], [2.953, 2.758, 19.201], [8.435, 9.242, 19.907], [6.084, 1.333, 14.966], [10.205, 2.932, 19.397], [10.148, 5.398, 21.719], [1.396, 4.279, 22.005], [3.15, 0.142, 21.716], [3.148, 5.389, 21.71], [6.776, 9.069, 17.942], [10.15, 0.147, 21.708], [8.313, 4.019, 19.889], [2.413, 2.535, 15.33], [6.65, 6.865, 23.101], [1.398, 0.464, 23.529], [4.886, 3.409, 19.642], [7.354, 2.217, 16.128], [1.395, 2.906, 23.479], [1.116, 4.039, 14.565], [8.605, 1.524, 19.268], [4.895, 2.908, 23.483], [8.436, 5.358, 18.184], [3.148, 2.864, 21.523], [4.946, 9.261, 19.766], [1.6, 10.409, 18.065], [8.397, 5.718, 23.535], [6.443, 1.132, 17.893], [9.925, 3.972, 17.777], [1.404, 6.807, 19.356], [3.688, 0.929, 15.821], [10.148, 8.121, 21.522], [6.649, 8.119, 21.518], [6.549, 7.637, 19.391], [10.15, 6.868, 23.107], [4.899, 5.716, 23.524], [4.736, 6.686, 19.357], [10.15, 2.871, 21.521], [8.388, 6.675, 19.771], [3.15, 6.863, 23.098], [3.149, 8.115, 21.514], [10.151, 1.614, 23.103], [6.651, 0.146, 21.711], [6.65, 1.612, 23.106], [4.886, 10.117, 17.857], [3.486, 0.872, 18.637], [8.4, 0.464, 23.529], [1.399, 9.529, 22.0], [3.15, 1.612, 23.107], [10.156, 7.841, 19.341], [1.423, 3.968, 19.899], [8.399, 8.159, 23.474], [3.09, 7.805, 19.485], [4.898, 8.157, 23.472], [8.401, 2.906, 23.476], [4.899, 4.274, 22.004], [6.65, 5.394, 21.713], [8.4, 4.281, 22.006], [4.296, 5.197, 12.578], [3.105, 8.941, 17.748], [7.063, 3.598, 17.677], [1.401, 8.158, 23.473], [4.9, 9.528, 22.0], [2.686, 3.213, 17.299], [6.764, 2.654, 19.386], [1.401, 5.717, 23.53], [0.908, 0.745, 16.226], [6.644, 2.867, 21.525], [9.725, 6.784, 17.642], [3.606, 7.412, 15.331], [10.187, 9.498, 17.975], [4.847, 5.08, 17.153], [7.429, 7.8, 15.531], [6.822, 6.425, 17.704], [1.28, 5.575, 16.964]]}, "structure_after_r2SCAN": {"cell_angstrom": [10.5, 10.5, 29.0], "elements": "O O Si O Si Si Si O O O O Si O O O O O O O Si O Si O Si O Si Si O O Si O Si O O O O O Si O O Si O Si Si O O Si O O O O Si Si O O O Si O Si O O O O O O O O Si O Si Si O Hf O O Hf O Hf O O Hf O Hf O O O O O Hf Hf O O Hf O O O O Hf O O Hf O O O O O O O Hf Hf O O O O Hf O Hf O Hf Hf O O Hf Hf Hf O O Hf O O Hf O Hf O O O O Hf O Hf O O O O Tl O Tl Tl O Tl", "tags": "011100011011011010010101011011011011110001000101111110110001100010011101221111111222212112211211212112111122122121222221122211212222211122112121111111", "positions_angstrom": [[1.367, 3.552, 9.496], [1.18, 4.799, 11.95], [6.915, 4.835, 9.98], [5.204, 7.261, 13.04], [2.68, 0.043, 7.701], [1.785, 3.06, 8.0], [7.221, 2.867, 6.385], [4.669, 9.94, 13.351], [8.84, 8.89, 11.268], [1.906, 1.447, 7.933], [6.38, 9.048, 11.704], [4.956, 8.723, 12.341], [5.672, 4.278, 9.088], [10.244, 8.848, 14.469], [1.843, 0.997, 13.5], [3.459, 10.0, 9.047], [9.865, 1.072, 14.147], [0.466, 3.497, 7.074], [2.461, 7.602, 9.026], [0.449, 1.248, 12.828], [6.526, 1.433, 5.983], [0.954, 7.908, 13.74], [8.234, 2.994, 7.737], [7.55, 9.859, 11.004], [9.153, 5.465, 7.007], [5.654, 5.79, 12.529], [7.03, 2.378, 11.785], [6.089, 9.77, 7.217], [7.558, 0.914, 11.458], [5.127, -0.063, 14.84], [8.081, 5.749, 9.325], [-0.053, 9.138, 11.281], [0.373, 2.388, 11.73], [5.876, 3.805, 6.597], [5.314, 9.046, 15.681], [0.672, 8.001, 12.137], [6.266, 5.872, 11.053], [1.456, 3.433, 11.106], [10.291, 7.312, 8.32], [7.688, 7.738, 7.795], [4.943, 3.433, 7.908], [7.71, 2.791, 13.206], [8.811, 6.591, 8.128], [9.366, 3.856, 6.854], [3.839, 0.305, 6.553], [3.841, 8.497, 11.191], [5.399, 0.698, 6.95], [2.957, 2.961, 11.439], [9.386, 4.866, 13.198], [6.783, 5.244, 13.555], [2.358, 8.383, 14.187], [0.507, 4.843, 13.45], [8.056, 4.26, 13.805], [5.242, 8.067, 9.007], [7.52, 3.539, 10.751], [8.798, -0.029, 16.12], [3.756, 8.474, 9.579], [8.5, 3.417, 5.465], [6.584, 8.789, 8.385], [3.781, 2.89, 14.022], [0.761, 6.312, 14.118], [1.533, 9.385, 7.404], [3.312, 3.668, 7.698], [7.314, 9.8, 9.434], [5.444, 2.478, 11.942], [0.505, 9.265, 9.797], [5.182, 1.82, 8.14], [10.177, -0.205, 15.207], [8.245, 3.928, 15.371], [4.128, 3.236, 12.515], [1.046, 8.33, 8.583], [0.033, 0.008, 11.998], [8.234, 8.566, 21.656], [4.736, -0.498, 23.183], [0.931, 0.65, 18.872], [8.16, 9.521, 18.012], [1.303, 8.43, 19.533], [2.77, 1.93, 18.905], [8.31, 8.341, 19.578], [6.493, 0.868, 14.883], [10.01, 2.024, 19.024], [9.982, 4.434, 21.375], [1.23, 3.315, 21.66], [2.984, -0.822, 21.372], [2.983, 4.426, 21.365], [6.63, 8.17, 17.649], [9.984, -0.816, 21.364], [8.221, 3.2, 19.487], [2.426, 1.925, 15.13], [6.484, 5.902, 22.757], [1.232, -0.5, 23.184], [4.705, 2.571, 19.323], [7.973, 1.888, 15.705], [1.23, 1.943, 23.134], [1.048, 3.63, 14.399], [8.463, 0.654, 19.077], [4.729, 1.944, 23.138], [8.296, 4.485, 17.704], [2.982, 1.9, 21.178], [4.75, 8.315, 19.473], [1.442, 9.542, 17.829], [8.231, 4.754, 23.19], [6.204, 0.151, 18.059], [9.47, 2.657, 17.178], [1.254, 5.95, 19.08], [3.941, 0.69, 15.641], [9.983, 7.157, 21.177], [6.483, 7.155, 21.174], [6.401, 6.711, 19.049], [9.984, 5.904, 22.762], [4.733, 4.753, 23.179], [4.592, 5.764, 19.028], [9.984, 1.908, 21.176], [8.268, 5.78, 19.338], [2.984, 5.899, 22.753], [2.983, 7.152, 21.169], [9.985, 0.651, 22.758], [6.485, -0.817, 21.366], [6.484, 0.649, 22.762], [4.744, 9.287, 17.622], [3.29, 0.058, 18.291], [8.235, -0.499, 23.184], [1.233, 8.566, 21.656], [2.984, 0.649, 22.762], [9.987, 6.956, 19.009], [1.176, 3.103, 19.537], [8.233, 7.196, 23.13], [2.974, 6.896, 19.152], [4.733, 7.194, 23.127], [8.235, 1.942, 23.132], [4.733, 3.311, 21.659], [6.484, 4.43, 21.368], [8.234, 3.318, 21.662], [4.394, 4.84, 12.526], [2.944, 8.115, 17.448], [6.924, 2.663, 17.209], [1.236, 7.194, 23.128], [4.735, 8.565, 21.656], [2.405, 2.601, 17.074], [6.606, 1.874, 19.024], [1.236, 4.753, 23.186], [1.01, 0.168, 16.041], [6.478, 1.904, 21.181], [9.706, 5.82, 17.262], [3.659, 6.848, 15.176], [10.031, 8.623, 17.627], [4.842, 4.138, 16.58], [7.763, 7.274, 15.397], [6.695, 5.542, 17.356], [1.437, 5.045, 16.688]]}, "run_times": ["melt and quench of 2 cells with the learned potential PET-MAD, 64 runs (150 atoms): 1,851 to 4,333 s each on 4 vCPUs (AMD EPYC, Intel Xeon).", "r²SCAN relaxation, 127 runs (150 atoms): 107 to 1,980 s each on 16 vCPUs (AMD EPYC, Intel Xeon).", "HSE06 single point, 4 runs (150 atoms): 478 to 861 s each on 16 vCPUs (AMD EPYC, Intel Xeon)."]}